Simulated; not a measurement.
{"formula": "Pb2MgO5", "space_group": "Cmcm", "property": "effective masses", "method": {"name": "r²SCAN without spin–orbit coupling or phonons, as the bare bands' conductivity masses, averaged over each edge's carriers at 300 K", "program": "The DFT code and BoltzTraP2 26.3.1"}, "notes": ["A carrier's mass is the harmonic mean over directions.", "The distance to the next band is the least at one k-point, among the states within 0.1 eV of the edge.", "Spin–orbit coupling on its heavy atoms can change the masses markedly.", "Coordinates of k are in the reciprocal axes of the conventional cell."], "caution": "Some of these results are doubtful; see the notes after them.", "structure": {"cell": {"a": 4.118, "b": 10.811, "c": 10.458}, "sites": [["Pb", "8f", 0, 0.1353, 0.0693], ["Mg", "4c", 0, 0.8115, 0.25], ["O", "4c", 0, 0.2379, 0.25], ["O", "8f", 0, 0.054, 0.6178], ["O", "8f", 0, 0.3005, 0.575]], "relaxed_in": "r²SCAN", "starting_structure": "a calculated one, made by putting other elements into a structure from the Materials Project or the Crystallography Open Database and relaxing it with the learned potential PET-OMat"}, "values": {"electron_mass_mₑ": 0.23, "electron_masses_by_direction_mₑ": {"along c": 0.2, "along a": 0.24, "along b": 0.24}, "electron_density_of_states_mass_mₑ": 0.22, "effective_density_of_conduction_states_at_300_K_per_cm3": 2.6e+18, "conduction_bottom_at": "Γ", "distance_to_the_next_conduction_band_eV": 1.84, "hole_mass_mₑ": 1.6, "hole_masses_by_direction_mₑ": {"along c": 0.75, "along a": 2.0, "along b": 11}, "hole_density_of_states_mass_mₑ": 3.2, "effective_density_of_valence_states_at_300_K_per_cm3": 1.5e+20, "valence_top_at": "near k = (0.42, 0.99, 0)", "distance_to_the_next_valence_band_eV": 0.03}, "ground_state": {"method": "r²SCAN", "program": "dft", "energy_above_hull_meV_per_atom": 48, "magnetic_order": "none"}, "notes_on_the_results": {"notes": ["The gap of these bands, 0.73 eV, is well under HSE06's with spin–orbit coupling, 1.46, so a light band's mass is probably too light.", "The remaining notes are on the crystal's structure and ground state.", "At its size, the gap in r²SCAN is typically 20 to 40% too narrow, by our tests, and can be under half the real one."], "on_the_method": {"known_error": "These bands' gap is far from HSE06's, which our tests don't cover, and a light band's mass can then be off by a factor of two or more."}}, "run_times": {"this_property": ["r²SCAN single point with band energies, 6 runs (16 atoms, 96 k-points): from 8 s (bands at 56 k-points) to 32 s (bands at 320 k-points) on 16 vCPUs (Intel Xeon), summing to 1.9 min.", "r²SCAN single point with band energies (16 atoms, 96 k-points, bands at 1 k-point): 19 s on 4 vCPUs (Intel Xeon).", "BoltzTraP2, band interpolation and Boltzmann transport (16 atoms, 7 bands, 562 irreducible k-points): 18 s on 4 vCPUs (Intel Xeon).", "Together these used 33 vCPU-minutes."]}}